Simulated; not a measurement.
{"formula": "Pt", "space_group": "Fm-3m", "property": "the elastic constants, and the bulk, shear and Young's moduli", "method": {"name": "small strains, starting from the crystal as relaxed in MS2", "program": "VASP 6.6.1", "run_in": "MS2", "as_run": ["VASP strained the relaxed crystal, in MS2."], "in_general": "The cell is strained slightly along each independent direction, its atoms are relaxed, and the elastic constants are read from the stresses, in the ground state's own method and magnetic order. The moduli are Hill's means for a dense polycrystal at 0 K. They say how a perfect crystal gives at first, and nothing of when it yields or breaks. Our DFT code, VASP or ABINIT gives the forces and stresses, and our own scripts fit the constants to them. Outside our DFT code they also relax the atoms, and they correct VASP's stress for its cutoff."}, "notes": ["VASP strained the relaxed crystal, in MS2."], "structure": {"cell": {"a": 3.907}, "sites": [["Pt", "4a", 0, 0, 0]], "relaxed_in": "MS2", "starting_structure": "a measured one from the Crystallography Open Database"}, "values": {"bulk_modulus_in_GPa": 297, "shear_modulus_in_GPa": 59, "Young's_modulus_in_GPa": 167}, "notes_on_the_results": {"notes": ["Elastic constants in GPa (atoms relaxed under strains of about 2%): C₁₁ = 361, C₁₂ = 265, C₄₄ = 68.1.", "A polycrystal, by Hill's mean: bulk modulus 297 GPa, shear modulus 59.3 GPa, Young's modulus 167 GPa, Poisson's ratio 0.41."]}, "run_times": {"this_calculation": ["The learned potential PET-OMat, finite-difference Hessian to precondition DFT's relaxation, 2 runs (1 atom): 1 s each on 4 vCPUs (Intel Xeon).", "VASP, MS2 relaxation in a fixed cell for the elastic constants, 2 runs (1 atom, 29×29×29 k-mesh, 1 step): 2.3 to 2.8 min each on 16 vCPUs (Intel Xeon).", "Together these used 83 vCPU-minutes."]}}